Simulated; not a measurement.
{"formula": "AsF5", "space_group": "P6_3/mmc", "property": "lattice thermal conductivity", "of": {"temperature_K": 600}, "method": {"name": "the phonons' Boltzmann equation with three-phonon, four-phonon and isotope scattering, and wave-like tunnelling between branches, on forces from r²SCAN+rVV10", "program": "The DFT code, phono3py 4.13 and FourPhonon 1.3, with our own scripts for the force constants", "known_error": "In our tests near 300 K, some in PBEsol, crystals that were too anharmonic for this method or had imaginary modes came out at 0.3 to 4 times the measured value."}, "notes": ["An element's sites are numbered in the order in which the structure lists them.", "Wavevectors q are in the reciprocal axes of the conventional cell.", "The remaining notes are on the crystal's structure and ground state.", "In a crystal of molecules, the gap in r²SCAN+rVV10 was typically 35 to 45% narrower than by G₀W₀ in our tests."], "caution": "Some of these results are doubtful; see the notes after them.", "structure": {"cell": {"a": 5.571, "c": 6.125}, "sites": [["As", "2c", "1/3", "2/3", 0.25], ["F", "4f", "1/3", "2/3", 0.5307], ["F", "6h", 0.1597, 0.3194, 0.25]], "relaxed_in": "r²SCAN+rVV10", "starting_structure": "a measured one from the Crystallography Open Database"}, "values": {"conductivity_W_per_m_K": null}, "ground_state": {"method": "r²SCAN+rVV10", "program": "dft", "energy_above_hull_meV_per_atom": 0, "magnetic_order": "none"}, "notes_on_the_results": {"notes": ["The conductivity isn't settled, since at 600 K the calculated widths of its phonons are on average 75.5% of their frequencies, counting none as over 100%, and we trust this perturbation theory only up to 8%. Without four-phonon scattering, whose calculated rates are unsure once they are so high, the mean width would be 32.0%. The fitted force constants give no imaginary phonon.", "Much of the heat would pass by tunnelling between modes, which this method overestimates in a crystal of weakly bound layers, chains or molecules. The solution itself came to 3.13 W/(m K), as a mean over directions. That and the figures below may be far off, and count as no values. In our tests, crystals that were too anharmonic mostly came out at 0.4 to 0.9 times their measured conductivities, but CuI at 4 times. The force constants were fitted to the forces in 62 randomly displaced supercells, with Born charges found by perturbation theory with r²SCAN.", "By direction, the solution came to 3.17 W/(m K) in the plane of a and b, and 3.05 along c. The lowest isn't settled, since much of it is tunnelling between modes, which this method overestimates across weakly bound layers or chains. The middle principal value, 3.17, may be too high, since 100% of it is tunnelling between modes, which this method overestimates across weakly bound chains or molecules.", "The heat capacity is 2.77 MJ/(m³ K). In displacements as large as classical thermal motion's, the cubic forces are 21% of the harmonic ones. The strongest bonds set that figure, which says little of a loosely held atom. Over all the modes, most of which carry little heat, the phonons' widths are on average 75.5% of their frequencies, and would be 32.0% without four-phonon scattering. Four-phonon collisions make 90% of the scattering of those that carry the heat.", "Half of the heat is carried by phonons below 351 cm⁻¹, and nine tenths below 391, in a spectrum that reaches 829 and whose widest gap runs from 399 to 611. Half is carried by free paths of over 0.07 nm, in modes that hold 4.5% of the heat capacity. Half is carried by phonons that are faster than 0.87 km/s, and half by those that live longer than 0.10 ps. These medians follow whichever modes still carry the heat, so more scattering can raise them.", "By frequency, in steps of 100 cm⁻¹ from zero, the shares of the heat are 16, 3, 0, 75, 0, 0 and 2%, with 4% above 700. By branch, counted from the lowest at each wavevector, the first 6 carry 4, 6, 1, 0, 1 and 0%, and the other 30 together 88%.", "These are the 8 modes with the largest shares of the heat on this mesh of 729 wavevectors, each with its number of equivalent wavevectors, its frequency, speed and lifetime, and their joint share: branch 25 at q = (1/9, 0, 1/9), ×12, 385 cm⁻¹, 3.0 km/s, 0.14 ps, 6.2%; branch 25 at q = (1/9, 1/9, 1/9), ×12, 379 cm⁻¹, 1.9 km/s, 0.12 ps, 2.2%; branch 2 at q = (1/9, 0, 0), ×6, 12 cm⁻¹, 1.5 km/s, 0.17 ps, 1.8%; branch 18 at q = (1/9, 0, 1/9), ×12, 340 cm⁻¹, 2.0 km/s, 0.08 ps, 1.6%; branch 18 at q = (2/9, 1/9, 1/9), ×24, 346 cm⁻¹, 1.1 km/s, 0.12 ps, 1.4%; branch 18 at q = (1/9, 1/9, 1/9), ×12, 344 cm⁻¹, 1.6 km/s, 0.11 ps, 1.4%; branch 25 at q = (2/9, 0, 1/9), ×12, 378 cm⁻¹, 1.4 km/s, 0.14 ps, 1.3%; branch 25 at q = (2/9, 0, 2/9), ×12, 386 cm⁻¹, 1.3 km/s, 0.15 ps, 1.3%. The modes nearest Γ also stand for the longer waves that the mesh misses, so their shares, and those of the lowest frequencies, depend on the mesh. The four-phonon rates are sampled at random, so the lifetime and share of a mode that is scattered mostly that way can be far off.", "It would be 179% higher without four-phonon scattering, the same with one isotope of each element, and the same by relaxation times, which treat every collision as resisting the flow. Tunnelling between modes gives 100% of it, or 3.1 W/(m K), which is left out of the shares of the heat above. In grains of 100 nm, whose walls scatter every phonon, it is 3.13 W/(m K), or 100% as much. That includes 3.1 W/(m K) of tunnelling, which was calculated again with the walls' scattering added to the modes' widths. Of the heat in those grains, tunnelling aside, half is carried below 351 cm⁻¹ and nine tenths below 391, and the lowest three branches carry 11%. Tunnelling isn't calculated again for the mean values without four-phonon scattering and with one isotope of each element, but is held at 3.1 W/(m K).", "By the fitted force constants, the lowest optical mode at Γ is 23 cm⁻¹, with 100% of its kinetic energy on F (58% on F1 and 42% on F2); and the lowest mode of the waves that double the cell, at A, is 17 cm⁻¹, moving the atoms mostly perpendicular to c, with 70% of its kinetic energy on F (37% on F2 and 33% on F1) and 30% on As. Under 40 cm⁻¹ the fit can be off by tens of cm⁻¹, and can hide a weak instability. A mode can be low because its atoms are heavy, so these shares needn't show which atom is held most loosely.", "At 600 K its phonons are strongly damped. Heat then also shifts their frequencies, which is left out, and can change the value by a third or more.", "In its harmonic spectrum, by frozen waves, a mode at Γ or on the zone's boundary is too soft, beside the calculation's noise, to be sure of its frequency or that it's real.", "The remaining notes are on the crystal's structure and ground state.", "Its volume ends 11% smaller than in the measured structure from which it began. The calculation leaves out thermal and zero-point expansion.", "Only estimates put some other structures of this formula higher, so one may still be lower. They rest partly on a stored DFT result in the DFT code's r²SCAN+rVV10, and partly on a structure that a learned potential relaxed, and DFT didn't."]}, "run_times": {"this_property": ["Drawing of randomly displaced supercells: 1 s on 4 vCPUs (Intel Xeon).", "r²SCAN+rVV10 single point, 8 runs (36 atoms): from 11 s to 14 s (both of those: 2×2×2 k-mesh) on 4 vCPUs (Intel Xeon), summing to 99 s.", "r²SCAN+rVV10 single point, 58 runs: from 4 s (48 atoms, 6 k-points) to 20 s (48 atoms, 12 k-points) on 16 vCPUs, summing to 8.2 min.", "r²SCAN DFPT permittivity and Born charges with their ground state (12 atoms, 4×4×4 k-mesh, further k-points of its own for the field's response): 16 s on 4 vCPUs (Intel Xeon).", "phono3py and FourPhonon, phonon Boltzmann transport with three-phonon scattering and randomly sampled four-phonon processes, after a fit of force constants to given forces (12 atoms, 729 three-phonon q-points): 2.6 min on 16 vCPUs (AMD EPYC).", "Together these used 3.0 vCPU-hours."]}}